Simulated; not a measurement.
{"material": "amorphous Al₀.₉La₀.₁O₁.₅ on monolayer MoTe₂", "family": "amorphous insulators on monolayer channels", "design": {"channel": "MoTe2", "host": "Al", "guest": "La", "share": 0.1, "nitrogen": 0}, "what": "one periodic stack of amorphous Al₀.₉La₀.₁O₁.₅ and monolayer MoTe₂, with two interfaces", "formula": "Al59La7Mo12H8O103Te24", "method": "A stack is periodic, with one perfect trigonal prismatic sheet of 12 formula units between the two faces of a film of the insulator. The film was melted and quenched alone by the learned potential PET-MAD, with every mass set to 25 u, and four hydrogens on each face, which extra anions balance (two H₂O in an oxide). Restraints kept it within 21 Å, the anions apart, and each hydrogen on an anion near its face. That potential, with D3's dispersion, laid the sheet on the film and set the stack's height. Then r²SCAN+rVV10 relaxed its atoms for up to about eight steps at Γ, and r²SCAN at one other k-point lined up the sheet and the film's middle by the potentials at their atoms. The insulator's edges are medians over 6 cells of the glass alone, which PET-MAD quenched and r²SCAN relaxed. They are from PBE0 with 1/ε∞ of exact exchange, in one snapshot of PET-MAD's zero-point and 300 K vibrations. The sheet is cut from the 2H crystal, as r²SCAN+rVV10 relaxes that. Its edges are the free sheet's in HSE06, each moved as spin–orbit coupling moves r²SCAN's. The code is our DFT code, but for the crystal, the spin–orbit shifts and the glass's ε∞, which are VASP's.", "check_against_measurements": {"summary": "This method failed its check, against 20 barriers for holes by photoemission on MoS₂ and WS₂ of one or more layers. A change of insulator was 1.31 eV off (root mean square), where 0.5 was allowed and predicting no change gives 1.28. The values were 1.0 eV off, and the worst, one each of TiO₂ and ZnO, 2.5 eV. Three changes of channel on silica were 0.95 eV off, against 0.57. Six conduction edges by internal photoemission were from 0.4 eV too low to 1.4 eV too high. These figures are from before hydrogen was tethered to the anions in the melt. The channel's gap, which the barrier for electrons subtracts, is unchecked, as are the density, the permittivity and the bonds.", "properties": {}}, "caveats": ["The barriers rest on the dipoles of the film's faces, which the potential and the assumed amount of hydrogen set, and the standard errors leave that out. The potential feels no long-range field, and nothing keeps a film unpolarised. So a stack's barriers are for the film's middle, between faces whose own can differ by 2 eV. An insulator that is grown on a sheet may meet it quite differently, and its screening of the sheet's gap isn't included.", "A stack has a gap if r²SCAN gives it over 0.3 eV at its one k-point. The others are averaged in, and the mean is unsound if they are the majority.", "By our own rule, a cell is partly crystallised if its cations' strongest Bragg peak is over half a perfect crystal's. Glassy ones have 0.15 to 0.4 of it, and some lie between.", "The hybrid's gaps of these glasses can miss those of real films by about 2 eV either way. Silica's is 9.9 eV against a measured 8.9 (Afanas'ev and Stesmans, 2000).", "The quick quench leaves defects in some films, such as molecules of water, or silicon with under four anions."], "this_stack": {"electron_barrier_ev": 1.848, "hole_barrier_ev": 3.847, "r2scan_gap_at_one_k_point_ev": 1.509}, "mean_of_all_stacks": {"electron_barrier_ev": 1.752, "hole_barrier_ev": 3.939, "percent_with_a_gap": 100.0}, "partly_crystallised": false, "strongest_bragg_peak_of_the_cations": 0.146, "closest_pair_across_without_hydrogen": {"atoms": "Te–O", "angstrom": 3.03}, "hydrogens_on_no_anion": 0, "oxygens_with_two_or_more_hydrogens": 0, "quench_ps": 14.4, "structure_from_learned_potential": {"lattice_angstrom": [[12.271, 0.0, 0.0], [-6.135, 10.627, 0.0], [0.0, 0.0, 26.254]], "sites_fractional": [["Mo", 0.1583, 0.6568, 0.0794], ["Te", 0.8256, 0.3247, 0.0094], ["Te", 0.8245, 0.3211, 0.1466], ["Mo", 0.3257, 0.988, 0.0779], ["Te", 0.9904, 0.6556, 0.0113], ["Te", 0.9909, 0.6553, 0.1483], ["Mo", 0.1578, 0.1575, 0.0784], ["Te", 0.8212, 0.818, 0.0134], ["Te", 0.8242, 0.8227, 0.1488], ["Mo", 0.3247, 0.4888, 0.0791], ["Te", 0.9892, 0.1538, 0.0095], ["Te", 0.9913, 0.1564, 0.1469], ["Mo", 0.4915, 0.8231, 0.0794], ["Te", 0.1587, 0.4904, 0.0107], ["Te", 0.1569, 0.4882, 0.1469], ["Mo", 0.4908, 0.323, 0.0783], ["Te", 0.1557, 0.9858, 0.0123], ["Te", 0.1599, 0.9917, 0.1463], ["Mo", 0.6556, 0.654, 0.0811], ["Te", 0.3242, 0.3224, 0.0095], ["Te", 0.3246, 0.322, 0.1471], ["Mo", 0.8238, 0.9888, 0.0793], ["Te", 0.4917, 0.6556, 0.0114], ["Te", 0.4892, 0.6562, 0.1488], ["Mo", 0.6606, 0.1556, 0.0768], ["Te", 0.325, 0.8209, 0.0102], ["Te", 0.3251, 0.8238, 0.1482], ["Mo", 0.8236, 0.489, 0.0794], ["Te", 0.4915, 0.1555, 0.0092], ["Te", 0.4951, 0.1563, 0.1436], ["Mo", 0.9897, 0.8206, 0.0804], ["Te", 0.657, 0.4898, 0.0112], ["Te", 0.6565, 0.4871, 0.1482], ["Mo", 0.9909, 0.3223, 0.0781], ["Te", 0.6578, 0.9865, 0.0096], ["Te", 0.6581, 0.9901, 0.1474], ["Al", 0.0068, 0.3, 0.514], ["Al", 0.2893, 0.0299, 0.5323], ["O", 0.0543, 0.9171, 0.8262], ["Al", 0.2725, 0.9627, 0.2809], ["La", 0.123, 0.0686, 0.8925], ["O", 0.6954, 0.5164, 0.5564], ["Al", 0.7398, 0.6434, 0.5968], ["La", 0.4869, 0.3846, 0.5795], ["O", 0.4366, 0.9949, 0.3951], ["Al", 0.9292, 0.0934, 0.6501], ["O", 0.7414, 0.7945, 0.2803], ["O", 0.1733, 0.503, 0.7202], ["O", 0.8409, 0.6123, 0.6379], ["O", 0.2678, 0.2746, 0.866], ["Al", 0.4695, 0.0388, 0.4585], ["O", 0.6238, 0.3974, 0.6548], ["O", 0.2346, 0.3543, 0.6485], ["O", 0.8781, 0.8928, 0.891], ["O", 0.6393, 0.4401, 0.3935], ["O", 0.0889, 0.0061, 0.731], ["Al", 0.5742, 0.4176, 0.7139], ["O", 0.7431, 0.7662, 0.3833], ["O", 0.0056, 0.2466, 0.4549], ["O", 0.0765, 0.0885, 0.634], ["O", 0.6601, 0.1587, 0.7881], ["Al", 0.9868, 0.3106, 0.3998], ["O", 0.0236, 0.5957, 0.3519], ["Al", 0.7217, 0.5204, 0.8307], ["O", 0.523, 0.2686, 0.7429], ["Al", 0.3976, 0.1208, 0.7142], ["Al", 0.1668, 0.5982, 0.3626], ["Al", 0.5786, 0.7242, 0.3887], ["O", 0.3295, 0.3345, 0.7767], ["Al", 0.6567, 0.8719, 0.2869], ["Al", 0.4414, 0.7697, 0.6157], ["Al", 0.3011, 0.3314, 0.7075], ["O", 0.2209, 0.1524, 0.4152], ["O", 0.5077, 0.0825, 0.6781], ["O", 0.7408, 0.5332, 0.8981], ["O", 0.5303, 0.8139, 0.5589], ["O", 0.8122, 0.8474, 0.7816], ["Al", 0.7832, 0.4462, 0.6492], ["Al", 0.5277, 0.6216, 0.674], ["O", 0.4131, 0.8929, 0.4912], ["O", 0.3211, 0.2024, 0.6849], ["O", 0.0234, 0.9812, 0.5417], ["Al", 0.1709, 0.5365, 0.7875], ["Al", 0.0434, 0.6702, 0.7513], ["O", 0.675, 0.6093, 0.4685], ["O", 0.2894, 0.7591, 0.619], ["Al", 0.3765, 0.0543, 0.8378], ["O", 0.0991, 0.6698, 0.6861], ["La", 0.6526, 0.104, 0.3565], ["Al", 0.7842, 0.6951, 0.7509], ["Al", 0.4071, 0.3201, 0.8316], ["Al", 0.6321, 0.4542, 0.4605], ["O", 0.0278, 0.5459, 0.7867], ["Al", 0.4095, 0.7758, 0.3014], ["O", 0.7519, 0.9793, 0.5211], ["O", 0.5903, 0.8131, 0.4465], ["O", 0.2316, 0.7275, 0.4077], ["O", 0.2663, 0.0737, 0.3246], ["O", 0.9796, 0.976, 0.3505], ["O", 0.1673, 0.8764, 0.523], ["Al", 0.427, 0.2034, 0.3167], ["O", 0.1267, 0.2542, 0.7297], ["O", 0.4795, 0.2209, 0.8406], ["O", 0.0486, 0.1348, 0.8159], ["O", 0.8437, 0.3155, 0.4014], ["O", 0.1368, 0.4848, 0.6267], ["O", 0.6556, 0.5273, 0.2989], ["Al", 0.291, 0.4835, 0.4977], ["Al", 0.1518, 0.9405, 0.7748], ["O", 0.3409, 0.46, 0.5574], ["Al", 0.525, 0.9493, 0.6997], ["O", 0.265, 0.166, 0.5417], ["O", 0.0828, 0.8293, 0.6174], ["O", 0.2832, 0.6302, 0.3176], ["O", 0.8434, 0.8719, 0.4737], ["O", 0.3729, 0.0995, 0.4775], ["O", 0.928, 0.7041, 0.428], ["Al", 0.0094, 0.726, 0.372], ["O", 0.5463, 0.8132, 0.3434], ["Al", 0.1156, 0.1289, 0.5672], ["O", 0.8386, 0.6759, 0.8157], ["O", 0.8516, 0.781, 0.5686], ["Al", 0.3277, 0.2329, 0.4698], ["O", 0.9407, 0.726, 0.7251], ["O", 0.8215, 0.9814, 0.6068], ["O", 0.4858, 0.3475, 0.488], ["Al", 0.5495, 0.4754, 0.351], ["Al", 0.1973, 0.4081, 0.5888], ["Al", 0.7367, 0.8905, 0.7355], ["La", 0.7939, 0.4482, 0.3352], ["O", 0.9546, 0.2429, 0.6634], ["O", 0.1276, 0.4581, 0.3941], ["O", 0.171, 0.8076, 0.7768], ["O", 0.3992, 0.648, 0.6597], ["O", 0.7751, 0.0247, 0.306], ["O", 0.6305, 0.1446, 0.4545], ["O", 0.7959, 0.2796, 0.2959], ["O", 0.5483, 0.4654, 0.8466], ["O", 0.315, 0.0563, 0.7751], ["O", 0.973, 0.6522, 0.5354], ["O", 0.4612, 0.4639, 0.6975], ["Al", 0.8935, 0.8304, 0.8337], ["Al", 0.8297, 0.5111, 0.538], ["Al", 0.0146, 0.8164, 0.5523], ["O", 0.3614, 0.0054, 0.5883], ["O", 0.3756, 0.8433, 0.719], ["O", 0.6946, 0.9965, 0.8551], ["O", 0.6608, 0.0984, 0.5898], ["Al", 0.0203, 0.0957, 0.752], ["O", 0.257, 0.9782, 0.6797], ["Al", 0.9891, 0.7118, 0.6619], ["O", 0.2699, 0.0193, 0.8848], ["Al", 0.2175, 0.6187, 0.6672], ["O", 0.8264, 0.4082, 0.5898], ["O", 0.0137, 0.2267, 0.3509], ["Al", 0.3229, 0.8154, 0.7817], ["O", 0.3324, 0.8727, 0.3112], ["O", 0.6752, 0.533, 0.7563], ["Al", 0.1063, 0.3625, 0.6796], ["O", 0.5959, 0.6179, 0.6167], ["O", 0.4842, 0.5627, 0.3761], ["O", 0.5706, 0.9029, 0.6445], ["O", 0.3497, 0.6436, 0.4859], ["Al", 0.6044, 0.0049, 0.8084], ["Al", 0.1743, 0.0622, 0.6743], ["La", 0.2502, 0.3578, 0.3739], ["O", 0.1487, 0.8802, 0.3793], ["O", 0.2912, 0.3668, 0.4591], ["O", 0.797, 0.0402, 0.4046], ["O", 0.8464, 0.4186, 0.7025], ["O", 0.4386, 0.9522, 0.8194], ["Al", 0.8044, 0.7306, 0.441], ["O", 0.7558, 0.4156, 0.4826], ["O", 0.8794, 0.0256, 0.7133], ["O", 0.2986, 0.6755, 0.8043], ["La", 0.1793, 0.6945, 0.4939], ["Al", 0.4789, 0.7935, 0.4938], ["Al", 0.6738, 0.9612, 0.5827], ["Al", 0.7508, 0.9395, 0.4558], ["O", 0.521, 0.8427, 0.252], ["Al", 0.8981, 0.0672, 0.3518], ["O", 0.6703, 0.7348, 0.7093], ["O", 0.0752, 0.2474, 0.5624], ["Al", 0.2483, 0.8784, 0.6295], ["Al", 0.8466, 0.8145, 0.3285], ["Al", 0.5205, 0.1023, 0.6096], ["Al", 0.1801, 0.2926, 0.811], ["O", 0.8462, 0.2728, 0.518], ["Al", 0.7323, 0.2546, 0.5654], ["O", 0.626, 0.9418, 0.7483], ["Al", 0.8573, 0.9187, 0.5416], ["Al", 0.7697, 0.2854, 0.4608], ["O", 0.1378, 0.4568, 0.5215], ["La", 0.8822, 0.3361, 0.7673], ["O", 0.578, 0.2387, 0.5734], ["Al", 0.2925, 0.8738, 0.3774], ["O", 0.5747, 0.2311, 0.3323], ["O", 0.7451, 0.3955, 0.812], ["O", 0.413, 0.3353, 0.3305], ["O", 0.1191, 0.392, 0.8153], ["O", 0.136, 0.8689, 0.249], ["Al", 0.6056, 0.2622, 0.7974], ["O", 0.4027, 0.1075, 0.2562], ["Al", 0.1449, 0.0249, 0.3723], ["O", 0.9214, 0.7289, 0.3204], ["H", 0.4753, 0.117, 0.2382], ["H", 0.8633, 0.2669, 0.2843], ["H", 0.0596, 0.8127, 0.2676], ["H", 0.6807, 0.6083, 0.283], ["H", 0.5611, 0.4731, 0.8833], ["H", 0.8202, 0.5496, 0.9116], ["H", 0.8301, 0.8412, 0.9194], ["H", 0.7191, 0.9371, 0.8654]]}, "structure_after_r2scan": {"lattice_angstrom": [[12.271, 0.0, 0.0], [-6.135, 10.627, 0.0], [0.0, 0.0, 26.254]], "sites_fractional": [["Mo", 0.2232, 0.6672, 0.0817], ["Te", 0.8913, 0.3336, 0.0134], ["Te", 0.8916, 0.331, 0.1521], ["Mo", 0.3923, 0.9983, 0.08], ["Te", 0.0544, 0.6638, 0.0139], ["Te", 0.0575, 0.6653, 0.1519], ["Mo", 0.2254, 0.1699, 0.0818], ["Te", 0.8876, 0.8289, 0.0155], ["Te", 0.8913, 0.832, 0.1534], ["Mo", 0.3918, 0.4983, 0.0827], ["Te", 0.0547, 0.1648, 0.0147], ["Te", 0.058, 0.1665, 0.1512], ["Mo", 0.5542, 0.8305, 0.0829], ["Te", 0.2246, 0.4992, 0.0142], ["Te", 0.2238, 0.5001, 0.1503], ["Mo", 0.555, 0.3307, 0.083], ["Te", 0.2203, 0.9977, 0.0146], ["Te", 0.2252, 0.0003, 0.1476], ["Mo", 0.7229, 0.6666, 0.0848], ["Te", 0.3927, 0.3341, 0.0131], ["Te", 0.39, 0.3321, 0.1519], ["Mo", 0.8907, 0.9966, 0.0835], ["Te", 0.5583, 0.6654, 0.0146], ["Te", 0.5546, 0.6657, 0.1526], ["Mo", 0.7276, 0.1666, 0.0821], ["Te", 0.3906, 0.8307, 0.0122], ["Te", 0.3876, 0.8332, 0.1503], ["Mo", 0.8917, 0.4971, 0.0836], ["Te", 0.5606, 0.1678, 0.013], ["Te", 0.5589, 0.1633, 0.1488], ["Mo", 0.0534, 0.8289, 0.083], ["Te", 0.724, 0.4994, 0.0169], ["Te", 0.7233, 0.4972, 0.1521], ["Mo", 0.0559, 0.3323, 0.0823], ["Te", 0.7238, 0.9966, 0.0147], ["Te", 0.723, 0.9971, 0.1512], ["Al", 0.9943, 0.2986, 0.5134], ["Al", 0.2781, 0.0282, 0.5315], ["O", 0.0375, 0.9098, 0.8271], ["Al", 0.2596, 0.9645, 0.2791], ["La", 0.1105, 0.058, 0.8949], ["O", 0.6837, 0.5157, 0.5562], ["Al", 0.7261, 0.6423, 0.5966], ["La", 0.4744, 0.3835, 0.5777], ["O", 0.4247, 0.9944, 0.3935], ["Al", 0.9169, 0.0916, 0.6487], ["O", 0.7297, 0.7944, 0.2792], ["O", 0.1596, 0.4987, 0.7198], ["O", 0.8265, 0.6105, 0.6377], ["O", 0.2497, 0.2633, 0.866], ["Al", 0.4577, 0.0378, 0.4569], ["O", 0.6071, 0.3941, 0.6543], ["O", 0.2213, 0.3512, 0.6481], ["O", 0.8638, 0.8995, 0.8899], ["O", 0.6284, 0.442, 0.3917], ["O", 0.0753, 0.0017, 0.7313], ["Al", 0.5591, 0.4131, 0.7139], ["O", 0.7301, 0.7649, 0.3822], ["O", 0.9942, 0.2472, 0.4541], ["O", 0.0635, 0.0845, 0.6334], ["O", 0.6491, 0.1554, 0.7903], ["Al", 0.9749, 0.3101, 0.3988], ["O", 0.0111, 0.5943, 0.351], ["Al", 0.7023, 0.5171, 0.8294], ["O", 0.5094, 0.264, 0.743], ["Al", 0.3831, 0.1162, 0.7138], ["Al", 0.155, 0.5976, 0.3613], ["Al", 0.5661, 0.7243, 0.3877], ["O", 0.3104, 0.3233, 0.7765], ["Al", 0.6458, 0.8726, 0.286], ["Al", 0.4295, 0.7673, 0.6154], ["Al", 0.2852, 0.3254, 0.7072], ["O", 0.2089, 0.1515, 0.4145], ["O", 0.4948, 0.08, 0.6777], ["O", 0.7144, 0.5265, 0.8969], ["O", 0.5176, 0.8126, 0.5583], ["O", 0.8028, 0.8502, 0.7793], ["Al", 0.7665, 0.4437, 0.6479], ["Al", 0.5122, 0.6163, 0.6743], ["O", 0.4019, 0.8924, 0.49], ["O", 0.3066, 0.1974, 0.6846], ["O", 0.0109, 0.9789, 0.5408], ["Al", 0.1575, 0.5306, 0.7874], ["Al", 0.0316, 0.6674, 0.7512], ["O", 0.6617, 0.6078, 0.4681], ["O", 0.2771, 0.7564, 0.6185], ["Al", 0.3639, 0.048, 0.8369], ["O", 0.0867, 0.6664, 0.6861], ["La", 0.6421, 0.1057, 0.3544], ["Al", 0.7703, 0.693, 0.7508], ["Al", 0.389, 0.3102, 0.8312], ["Al", 0.6199, 0.4534, 0.4586], ["O", 0.0154, 0.5424, 0.7863], ["Al", 0.3976, 0.7768, 0.3004], ["O", 0.7388, 0.9775, 0.5202], ["O", 0.5782, 0.8124, 0.4457], ["O", 0.2197, 0.7273, 0.4063], ["O", 0.2557, 0.0739, 0.3246], ["O", 0.9674, 0.9744, 0.3495], ["O", 0.1552, 0.8745, 0.5231], ["Al", 0.4153, 0.2036, 0.3155], ["O", 0.1105, 0.2482, 0.7285], ["O", 0.4647, 0.2143, 0.8406], ["O", 0.03, 0.1277, 0.8152], ["O", 0.8323, 0.3157, 0.4003], ["O", 0.1243, 0.4823, 0.6263], ["O", 0.6408, 0.5268, 0.2967], ["Al", 0.2791, 0.4823, 0.4972], ["Al", 0.137, 0.9363, 0.7761], ["O", 0.3278, 0.4571, 0.5569], ["Al", 0.5127, 0.9472, 0.6993], ["O", 0.2531, 0.1641, 0.5412], ["O", 0.0688, 0.8245, 0.6169], ["O", 0.2715, 0.6308, 0.3164], ["O", 0.8306, 0.8706, 0.4726], ["O", 0.3599, 0.0972, 0.4763], ["O", 0.9137, 0.7023, 0.4268], ["Al", 0.9965, 0.7244, 0.3713], ["O", 0.5343, 0.8136, 0.3427], ["Al", 0.1032, 0.1264, 0.5666], ["O", 0.8171, 0.6748, 0.8165], ["O", 0.8381, 0.7791, 0.5678], ["Al", 0.3159, 0.2311, 0.4685], ["O", 0.927, 0.7209, 0.7255], ["O", 0.8094, 0.9794, 0.6056], ["O", 0.4744, 0.3454, 0.4863], ["Al", 0.537, 0.4756, 0.3494], ["Al", 0.1842, 0.4057, 0.5883], ["Al", 0.7232, 0.888, 0.7334], ["La", 0.7819, 0.45, 0.332], ["O", 0.941, 0.2406, 0.6621], ["O", 0.1161, 0.458, 0.3933], ["O", 0.1586, 0.8047, 0.7769], ["O", 0.3857, 0.6452, 0.6595], ["O", 0.7638, 0.0252, 0.3055], ["O", 0.6185, 0.144, 0.4535], ["O", 0.7866, 0.2811, 0.2943], ["O", 0.5274, 0.4586, 0.8436], ["O", 0.301, 0.0517, 0.7748], ["O", 0.9603, 0.6506, 0.5344], ["O", 0.4454, 0.4594, 0.6985], ["Al", 0.8759, 0.8308, 0.8336], ["Al", 0.8168, 0.5097, 0.5369], ["Al", 0.0014, 0.8142, 0.5518], ["O", 0.3487, 0.0031, 0.5878], ["O", 0.3641, 0.8404, 0.719], ["O", 0.6591, 0.9613, 0.8568], ["O", 0.6488, 0.0971, 0.5893], ["Al", 0.0043, 0.09, 0.7512], ["O", 0.2436, 0.974, 0.679], ["Al", 0.9756, 0.7076, 0.6618], ["O", 0.255, 0.0085, 0.8829], ["Al", 0.2049, 0.6152, 0.6669], ["O", 0.8115, 0.4061, 0.5888], ["O", 0.0026, 0.2264, 0.3502], ["Al", 0.3102, 0.8112, 0.7814], ["O", 0.3185, 0.8727, 0.3094], ["O", 0.662, 0.5302, 0.7552], ["Al", 0.0926, 0.359, 0.679], ["O", 0.5813, 0.6139, 0.6169], ["O", 0.472, 0.5627, 0.375], ["O", 0.5587, 0.9009, 0.6441], ["O", 0.3374, 0.6425, 0.4859], ["Al", 0.5918, 0.9993, 0.8085], ["Al", 0.1597, 0.0567, 0.6743], ["La", 0.2385, 0.3576, 0.3734], ["O", 0.1356, 0.879, 0.3788], ["O", 0.2799, 0.3655, 0.4587], ["O", 0.7862, 0.0405, 0.4039], ["O", 0.8306, 0.416, 0.7009], ["O", 0.4264, 0.9475, 0.8187], ["Al", 0.7905, 0.7288, 0.4401], ["O", 0.7429, 0.4145, 0.4814], ["O", 0.8657, 0.023, 0.7114], ["O", 0.2836, 0.6705, 0.8037], ["La", 0.1667, 0.6936, 0.4932], ["Al", 0.467, 0.7926, 0.493], ["Al", 0.6613, 0.9596, 0.5819], ["Al", 0.7388, 0.9392, 0.4548], ["O", 0.5111, 0.8456, 0.2519], ["Al", 0.8869, 0.0667, 0.3509], ["O", 0.6555, 0.7307, 0.7093], ["O", 0.0615, 0.2442, 0.5619], ["Al", 0.2348, 0.8751, 0.6285], ["Al", 0.834, 0.8126, 0.3273], ["Al", 0.508, 0.1003, 0.6091], ["Al", 0.163, 0.2838, 0.8115], ["O", 0.8338, 0.2723, 0.517], ["Al", 0.7189, 0.2526, 0.5643], ["O", 0.6158, 0.9425, 0.7474], ["Al", 0.8446, 0.9168, 0.5404], ["Al", 0.7577, 0.2845, 0.4595], ["O", 0.1258, 0.4548, 0.5214], ["La", 0.8671, 0.3353, 0.766], ["O", 0.5645, 0.2361, 0.5725], ["Al", 0.2801, 0.8738, 0.3758], ["O", 0.5642, 0.2334, 0.3312], ["O", 0.7295, 0.3937, 0.8116], ["O", 0.4002, 0.3348, 0.3298], ["O", 0.1061, 0.3867, 0.8154], ["O", 0.1178, 0.8737, 0.2503], ["Al", 0.5919, 0.258, 0.7979], ["O", 0.3917, 0.1097, 0.2552], ["Al", 0.1326, 0.0239, 0.3715], ["O", 0.906, 0.724, 0.32], ["H", 0.4639, 0.1206, 0.236], ["H", 0.8538, 0.2682, 0.2826], ["H", 0.0442, 0.8121, 0.269], ["H", 0.6672, 0.6081, 0.2808], ["H", 0.5399, 0.4732, 0.8801], ["H", 0.7941, 0.5484, 0.9119], ["H", 0.7967, 0.86, 0.9144], ["H", 0.7443, 0.9785, 0.8586]]}, "definitions": "The barrier for holes is the channel's valence edge less the insulator's, and that for electrons is the insulator's conduction edge less the channel's. By our own rule, the glass's valence edge passes over one filled level for every 20 anions, which in oxides usually puts it 0.2 to 0.7 eV under the highest, and with nitrogen can put it further. Its conduction edge passes over up to as many empty levels that are spread over fewer than ten atoms.", "run_times": ["r²SCAN and HSE06 on the channel in our DFT code, 2 runs (3 to 12 atoms): 17 to 235 s each on 16 vCPUs (AMD EPYC, Intel Xeon).", "melt, quench and vibrations of the glass with PET-MAD, 6 runs (120 atoms): 2,777 to 2,895 s each on 4 vCPUs (AMD EPYC).", "r²SCAN relaxation of the glass in our DFT code, 6 runs (120 atoms): 106 to 367 s each on 16 vCPUs (AMD EPYC, Intel Xeon).", "levels of the glass in our DFT code, once with HSE06 and twice with dielectric-dependent PBE0, 6 runs (120 atoms): 172 to 497 s each on 16 vCPUs (AMD EPYC, Intel Xeon).", "melt and quench of the film with PET-MAD, 16 runs (177 atoms): 2,687 to 3,466 s each on 4 vCPUs (AMD EPYC).", "relaxation of the sheet on the film with PET-MAD and D3, 16 runs (213 atoms): 375 to 1,069 s each on 4 vCPUs (AMD EPYC, Intel Xeon).", "r²SCAN+rVV10 relaxation of the stack in our DFT code, 16 runs (213 atoms): 80 to 313 s each on 16 vCPUs (AMD EPYC, Intel Xeon)."]}